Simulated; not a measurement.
{"formula": "Pu7PBr12", "space_group": "R-3", "property": "Bader charges", "method": {"name": "r²SCAN+U (U = 1 eV on Pu), with Bader's analysis of the density", "program": "our DFT code", "known_error": "In our tests on over 100 crystals, our DFT code's and VASP's mean charges of an element differed by 0.01 e in the median, and by about 0.3 e at most, in perchlorates, where our DFT code's match a calculation with all the electrons."}, "notes": ["Sites are numbered by element in the order of the structure's list, and are given only where an element's atoms differ by 0.05 e or more.", "A Bader charge is not an oxidation state: in a salt it's usually smaller, and in an alloy it also counts how the atoms share the space.", "Our own script averages the atoms' charges, and gives any maximum of the density on a bond between two like atoms of a non-metal or metalloid to those atoms.", "Electrons between the atoms, as in an electride, count as an atom's unless the density has a maximum there.", "The values leave out spin–orbit coupling.", "The remaining notes are on the crystal's structure and ground state.", "The ground state's moments on plutonium are the spins alone, without the orbital moments that spin–orbit coupling brings. The real moments on plutonium, and their order, may be quite different, and in many such metals they vanish.", "r²SCAN+U can choose the wrong magnetic order, or give one to a crystal that really has none."], "caution": "The crystal's structure or ground state is in some doubt; see the notes after the results.", "structure": {"cell": {"a": 15.052, "c": 10.664}, "sites": [["Pu", "3a", 0, 0, 0], ["Pu", "18f", 0.0469, 0.1733, 0.3477], ["P", "3b", 0, 0, 0.5], ["Br", "18f", 0.0207, 0.5873, 0.1621], ["Br", "18f", 0.0477, 0.1768, 0.8282]], "relaxed_in": "r²SCAN+U (U = 1 eV on Pu)", "starting_structure": "a calculated one from the Alexandria database"}, "values": {"mean_charges_e": {"Pu": 1.53, "P": -1.92, "Br": -0.73}, "charges_of_unlike_sites_e": {"Pu1": 1.59, "Pu2": 1.52}, "mean_basin_volumes_Å3": {"Pu": 24.0, "P": 29.7, "Br": 40.2}}, "ground_state": {"method": "r²SCAN+U", "program": "our DFT code", "energy_above_hull_meV_per_atom": 0, "magnetic_order": "ferromagnetic"}, "notes_on_the_results": {"notes": ["The basins leave out 3% of the cell, where the density is under 0.001 electrons per bohr³.", "The remaining notes are on the crystal's structure and ground state.", "An order of the f orbitals strains the crystal by up to 0.2% and shifts atoms by up to 0.01 Å, which is averaged out in the structure that is given.", "The crystal comes out as a metal with its U, which suits insulators: a U favours moments, and an order of charges or orbitals that would open a gap can be missed."]}, "run_times": {"this_property": ["Our DFT code, r²SCAN+U single point with Bader charges (20 atoms, 180 k-points, spin-polarised): 34 min on 16 vCPUs (Intel Xeon)."]}}